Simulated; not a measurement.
{"step": "Ir(cod)* → Ir(cyclo[CCH2CH2CHCHCH2CH2CH])* + H*", "abbreviations": {"cod": "1,5-cyclooctadiene, C8H12"}, "face": "Ir(100)", "about": "Part of a network of reactions for the thermal atomic layer deposition of Ir on itself. The slab was cut from the crystal at rev-vdW-DF2's lattice (a = 3.859 Å), and is 7.7 Å thick, with its lowest 60% of atoms held. In rev-vdW-DF2 its surface energy is 22% above that of the lowest face that was tried, (111). In rev-vdW-DF2's tests of this slab with Cl, CO and an adatom, a finer k-mesh than the energies' moved an energy of adsorption by up to 0.009 eV (0.5%), a wider cell (where the site was the same) by 0.02 eV (0.9%), and more held layers by 0.06 eV (3.3%), where the percentages are of those energies' mean size. This face is as it was cut. A real clean Ir(100) takes on a denser, nearly hexagonal top layer, which many adsorbates undo, and which wasn't calculated.", "method": "Plane-wave PAW DFT in our DFT code. rev-vdW-DF2 made the structures and vibrations, from starts that learned potentials proposed, and r²SCAN+rVV10, optB88-vdW and RPBE are single points on those structures. optB88-vdW is close kin to rev-vdW-DF2, so their agreement shows little, and RPBE has no dispersion, so it binds large fragments too weakly. A star marks what is adsorbed. Each fragment is alone in its cell on a clean face, where a film that grows is crowded and rough. Energies are electronic, with no zero-point energy unless they say so. The slab is Ir80, with its lowest 48 atoms held, in a cell of 1.19 nm² by 27.5 Å, with a dipole correction. Its k-mesh is 2×2 shifted for structures and 3×3 shifted for energies, which are extrapolated from a Gaussian smearing of 0.2 eV. Each energy had a search for lower electronic states. rev-vdW-DF2's also tested for a magnet, and the other methods have spin only where it found one. Wavenumbers are with the slab held still, so by the reduced mass the stretch of a bond to one of its atoms is too low, by up to about half where that atom is much the lighter. Reactants and products are each at their lowest found, and apart, from runs that aren't among those timed here. Atoms count as bonded within 1.22 times the sum of their covalent radii plus 0.1 Å, and hollows of different stacking aren't told apart.", "search": "The learned potential PET-MAD began 18 scans and 40 guesses with the bonds half made, and refined the lowest, which it also tried at 24 other places. Another learned potential climbed from 32 copies of the lowest tops. DFT tried 4 of the lowest paths, and a lower one may exist. Moves between sites and conformers are taken to be faster than the step. One calculator jumped between all these structures, which is the likely cause of any warning on its trajectory's energy.", "known_errors": ["Against 15 barriers of small molecules on Ru, Rh, Ir and NiAl, derived from measurements (three are those of functionals that match molecular beams, one of them RPBE), the mean absolute error was 0.41 eV (46% of the mean size) in rev-vdW-DF2, 0.50 (55%) in r²SCAN+rVV10, 0.35 (39%) in optB88-vdW and 0.16 (18%) in RPBE. On average rev-vdW-DF2 put the 7 from the gas 0.56 eV (77%) too low, the 5 splittings on the surface 0.29 eV (31%) too low and the 3 recombinations 0.28 eV (22%) too high. In rev-vdW-DF2, 29 differences between them of over 0.2 eV (0.87 on average) were 58% off, and 86% had the right sign. So rev-vdW-DF2 missed our pass mark (0.2 eV and 25%, with differences under 50% off and 85% right in sign). RPBE met it. Trends between faces are barely tested. No measured case had a halogen, a precursor or a large ligand, or was on Mo or a silicide.", "In all 26 whole reactions that were checked against tabulated enthalpies (of metal halides, carbonyls and RuO₄), all four methods put the way from the gaseous precursor to the film too far uphill, by a mean 1.6 to 1.9 eV a molecule (47% to 57% of the mean size). Their spread doesn't show this error, and how it's shared among the steps is unknown.", "A random 162 steps were searched again on PET-MAD alone, about three times as hard and from another seed. In rev-vdW-DF2 its top was over 0.1 eV lower (about 14% of a typical barrier) in 24, and that much higher in 11. Only 10 of the lower ones were converged saddles that lead to the products, and those were at most 0.5 eV lower.", "As a test of the program alone, VASP made r²SCAN+rVV10 single points on the same structures for 1099 steps of smaller fragments without spin. Its barriers differed from our DFT code's by a mean 0.004 eV (0.6% of their mean size), and by at most 0.03."], "outcome": "The top is a saddle that was converged on DFT's forces, with a negative curvature along its mode. DFT relaxations from its two sides gave the structures before and after it. Those could stop at 0.05 eV/Å, so either may be a shelf and no true minimum.", "top_above_the_reactants_eV": {"rev-vdW-DF2": 0.55, "r²SCAN+rVV10": 0.46, "optB88-vdW": 0.7, "RPBE": 0.92, "range": "0.46 eV, 70% of their mean size (0.24 eV without RPBE)"}, "reaction_energy_eV": {"rev-vdW-DF2": -0.24, "r²SCAN+rVV10": -0.46, "optB88-vdW": -0.04, "RPBE": 0.33, "range": "0.79 eV, 295% of their mean size (0.42 eV without RPBE)", "signs": "differ, but only by RPBE's"}, "rates": {"about": "By transition-state theory, at kT/h over the highest in free energy of the top and the two sides, with no tunnelling, diffusion or count of equivalent paths. Where two fragments meet, a constant is per site, and is to be multiplied by both coverages. The adsorbate's atoms vibrate harmonically on a rigid slab, with imaginary modes and those under 50 cm⁻¹ raised to that, which understates the entropy of what is loosely bound.", "°C": [200, 300, 400], "forward": {"rev-vdW-DF2_zero_point_change_to_the_top_eV": -0.19, "rev-vdW-DF2_prefactor_over_the_top_at_300_°C_per_s": "1.6e+12", "log10_rate_constant_per_s": {"rev-vdW-DF2": [8.3, 9.1, 9.6], "r²SCAN+rVV10": [9.3, 9.9, 10.3], "optB88-vdW": [6.7, 7.7, 8.4], "RPBE": [4.4, 5.8, 6.8], "range": [4.9, 4.1, 3.5], "range_without_RPBE": [2.6, 2.2, 1.9]}}, "backward": {"rev-vdW-DF2_zero_point_change_to_the_top_eV": 0.04, "rev-vdW-DF2_prefactor_over_the_top_at_300_°C_per_s": "2.9e+13", "log10_rate_constant_per_s": {"rev-vdW-DF2": [4.5, 6.1, 7.2], "r²SCAN+rVV10": [3.2, 5.0, 6.3], "optB88-vdW": [5.1, 6.6, 7.6], "RPBE": [6.7, 7.9, 8.8], "range": [3.5, 2.9, 2.5], "range_without_RPBE": [1.9, 1.6, 1.3]}}}, "in_rev-vdW-DF2": {"apart": {"Ir(cod)*": "Ir to 4 Ir", "Ir(cyclo[CCH2CH2CHCHCH2CH2CH])*": "Ir to 4 Ir; C to 1 Ir; C to 2 Ir; H to 1 Ir", "H*": "H to 2 Ir"}, "along_the_path": {"before": {"eV_against_the_top_on_the_structures_mesh": -0.53, "parting_C4–H5_Å": 1.1, "bonded": "Ir to 4 Ir"}, "top": {"eV_against_the_top_on_the_structures_mesh": 0.0, "parting_C4–H5_Å": 1.43, "bonded": "Ir to 4 Ir; C to 1 Ir; H to 1 Ir"}, "after": {"eV_against_the_top_on_the_structures_mesh": -0.35, "parting_C4–H5_Å": 2.17, "bonded": "Ir to 4 Ir; C to 1 Ir; H to 2 Ir"}}, "at_the_top": {"bonds_to_the_slab_Å": {"Ir1–Ir(s)": [2.55, 2.65, 2.72, 2.72], "C4–Ir(s)": [2.18], "H5–Ir(s)": [1.79]}, "own_bonds_Å": {"Ir1–C2": 2.17, "Ir1–C4": 2.14, "C2–C4": 1.44, "C4–C6": 1.52, "C6–C9": 1.54, "Ir1–C12": 2.21, "C9–C12": 1.51, "Ir1–C14": 2.15, "C12–C14": 1.43, "C14–C16": 1.53, "C2–C19": 1.51, "C16–C19": 1.54}, "bader_charge_e": 0.2, "bader_charges_e": {"Ir1": 0.24, "C2": -0.08, "C4": -0.23, "C6": 0.05, "C9": 0.04, "C12": -0.08, "C14": -0.1, "C16": 0.05, "C19": 0.05}, "work_function_eV": {"clean": 5.81, "with_it": 4.47}, "d_band_centre_of_the_bonded_atoms_when_clean_eV": -2.02, "largest_move_of_a_slab_atom_Å": 0.16, "wavenumbers_cm-1": "798i 61 67 72 104 118 154 170 217 252 278 309 358 374 443 477 534 539 658 671 749 771 782 800 823 848 879 894 945 964 968 998 1038 1074 1137 1156 1177 1194 1200 1250 1274 1282 1306 1308 1333 1351 1394 1405 1414 1422 1424 1453 2853 2882 2906 2913 2948 2955 2965 2975 2991 3011 3023", "structure_Å": "Ir1 0.00 0.00 1.85; C2 -1.87 -0.15 2.93; H3 -2.65 0.43 2.42; C4 -1.53 -1.42 2.33; H5 -2.65 -1.65 1.48; C6 -1.09 -2.62 3.14; H7 -1.58 -2.58 4.12; H8 -1.45 -3.54 2.65; C9 0.45 -2.70 3.28; H10 0.72 -3.17 4.24; H11 0.85 -3.36 2.49; C12 1.15 -1.36 3.15; H13 2.19 -1.42 2.82; C14 0.75 -0.19 3.86; H15 1.50 0.60 3.97; C16 -0.33 -0.23 4.94; H17 -0.36 -1.24 5.39; H18 -0.05 0.45 5.76; C19 -1.71 0.16 4.40; H20 -2.52 -0.32 4.98; H21 -1.86 1.25 4.50; Ir(s) -1.46 -1.53 0.15; Ir(s) -1.43 1.29 0.02; Ir(s) 1.35 -1.50 0.03; Ir(s) 1.30 1.25 0.05"}}, "run_times": ["a search for a fragment's poses with the learned potential PET-MAD (101 atoms): 567 s on 16 vCPUs (Intel Xeon).", "a search for a step's saddles with the learned potential PET-MAD (101 atoms): 635 s on 16 vCPUs (Intel Xeon).", "rev-vdW-DF2 search for a saddle and its ends in our DFT code, with the learned potential PET-MAD choosing the steps, 2 runs (101 atoms): 1,262 to 1,892 s each on 16 vCPUs (AMD EPYC, Intel Xeon).", "rev-vdW-DF2 relaxation of a slab in our DFT code (80 atoms): 58 s on 16 vCPUs (Intel Xeon).", "rev-vdW-DF2 single point on a slab in our DFT code, with a search for lower electronic states, 3 runs (80 to 101 atoms): 70 to 650 s each on 16 vCPUs (AMD EPYC, Intel Xeon).", "r²SCAN+rVV10 single point on a slab in our DFT code, with a search for lower electronic states, 2 runs (80 to 101 atoms): 261 to 384 s each on 16 vCPUs (AMD EPYC).", "optB88-vdW single point on a slab in our DFT code, with a search for lower electronic states, 2 runs (80 to 101 atoms): 65 to 116 s each on 16 vCPUs (AMD EPYC).", "RPBE single point on a slab in our DFT code, with a search for lower electronic states, 2 runs (80 to 101 atoms): 49 to 97 s each on 16 vCPUs (AMD EPYC, Intel Xeon).", "searches for saddles and their ends with a learned potential, and not DFT (101 atoms): 15 s on one shared H100.", "rev-vdW-DF2 force constants of an adsorbate by finite differences in our DFT code, 4 runs (101 atoms): 696 to 3,240 s each on 16 vCPUs (AMD EPYC, Intel Xeon)."]}